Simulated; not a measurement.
{"what": "Modifying a surface, as before an etch: added HF, on hydroxylated α-Al₂O₃(0001), with 15.3 bridging OH per nm²", "coverage": "6 HF molecules in the cell, which is 4.4 per nm², or 6/7 for each (1×1) cell of the unreconstructed face", "series": "The coverage changes, through 1, 2, 4, 6 and 8 in the cell.", "method": "Plane-wave PAW DFT in our DFT code, with a smooth cutoff centred on 570 eV, a Γ-centred 2×2 mesh, a dipole correction, and Gaussian smearing of 0.02 eV, extrapolated to zero. Slabs and gases were relaxed in r²SCAN+rVV10. RPBE, rev-vdW-DF2 and HSE06 are single points on the r²SCAN+rVV10 structures and lattice, and of those only rev-vdW-DF2 has dispersion. The cell keeps the untreated lattice, so a modified layer can be strained. Energies have no zero-point, thermal or spin–orbit terms, and none is a barrier. Each slab's energy had a search for lower electronic states, spin-polarised ones included (a lighter one in HSE06). Each gas is the lowest of a few shapes, in each functional's own lowest spin, which needn't be the measured ground state.", "starting_surface": "Al₄₉H₂₁O₈₄, over 137.0 Å². The slab was cut from the bulk crystal, with 4 Al–O₃–Al layers, of which the lowest is held. Each outer Al was replaced by three H. Its back is bare and relaxed.", "search": "Basin hopping with short anneals, on the learned potentials PET-MAD-XS and PET-MAD-S (1.6), which have no spin, tried 9,077 structures, with the added atoms on the surface, in its bonds and beneath it. From the lowest, 400 more were tried on another learned potential. The lowest structures with other added elements were also tried here, first on a learned potential. The surface's own atoms could move, but none was added or lost. A structure didn't count if a molecule had come off (but for a hydride that hydrogen bonds hold), if two like added atoms had bonded, if one lay among the held atoms, or if it stood over 6 Å above the starting top. DFT calculated 20 of them and relaxed 15, with PET-MAD-S choosing the optimiser's steps. The lowest in this cell needn't be the real surface's form, nor one that it can reach.", "known_errors": "This surface's values haven't been checked against measurements. On elemental metals, r²SCAN+rVV10 overbound 14 measured adatoms by a mean 12% of their bonds (0.41 eV), and RPBE erred by 5%. Against nine measured enthalpies of reactions among main-group gases, the bare electronic energies were off by a mean 2% (0.16 eV) in r²SCAN+rVV10, 8% in RPBE, 5% in rev-vdW-DF2 and 2% in HSE06. Against four of tungsten's fluorides, which also lack spin–orbit coupling, r²SCAN+rVV10 overbound by a mean 7% (0.9 eV). Removal energies haven't been checked against measurements, and aren't etch rates. They can jump by several eV between coverages, with how well the hole heals. Of about 1,600 whose remaining atoms another calculation also reached, a fifth were over 10% lower with the rest in its lowest known form. RPBE's removal energies can be far below the others'. In one test each on Si, TiN and HfO₂, relaxing the slabs in RPBE at its own volume raised them by 1, 5 and 19% (up to 0.65 eV), which closed under a fifth of that difference. A second search, twice as hard and from another seed, ended over 0.05 eV a cell above or below the first in 3 of 78 plain overlayers, and in 33 of 76 rebuilt layers. Those 33 differed by a median 3% of the mean reaction energy (0.04 eV), and four by over 10%. On the same structures and one k-point, VASP differed from our DFT code by a mean 0.7% in both 173 reaction energies (0.01 eV) and 100 removal energies (0.03 eV). Lower structures can still have been missed. A rebuilt layer's shift of levels depends on the structure that its search ended in, which all the methods share. In 76 such layers a second search moved it by a mean 22% (0.24 eV) in r²SCAN+rVV10, and by up to 2 eV, with a change of sign. It moved 78 plain overlayers' shifts by a mean 4%, and seven of those by 0.05 to 0.5 eV.", "lowest_structure_in_r²SCAN+rVV10": "Back bonds broken in the cell: 12 (12 of them to the starting surface's bridging OH, NHₓ or F). Added atoms that lie beneath a neighbour, other than H on N, O or a halogen: 0. Still whole: 0 of the 6 HF. Formed, and still on the surface: 6 H₂O.", "reaction_energies_eV (negative is downhill)": [{"reaction": "HF(g) → HF(surface, split or whole)", "mean_from_the_starting_surface": {"r²SCAN+rVV10": -1.35, "RPBE": -1.07, "rev-vdW-DF2": -1.26, "HSE06": -1.19}, "methods_on_its_sign": "they agree", "mean_from_4_to_6_in_the_cell": {"r²SCAN+rVV10": -1.32, "RPBE": -1.05, "rev-vdW-DF2": -1.24, "HSE06": -1.16}}], "taking_off_an_atom": {"about": "The energy to take one atom of the surface into the gas, alone or with ligands from within 5 Å. PET-MAD-S ranked up to 12 unlike atoms that have enough within that reach, mostly with only their own and the nearest others, and DFT relaxed what the easiest of those left behind. That had no further search, so each value is an upper bound on its reaction's energy in this cell. A lone atom was taken from a modified site. Bonds and moves are net changes, since a like atom can drop into the hole. Only these products were tried.", "from_this_surface": [{"leaves_as": "AlF₃(g)", "its_unpaired_electrons_in_r²SCAN+rVV10": 0, "energy_eV": {"r²SCAN+rVV10": 4.85, "RPBE": 2.36, "rev-vdW-DF2": 4.04, "HSE06": 3.74}, "methods_on_the_sign": "they agree", "bonds_cut": {"Al–F": 4, "Al–O": 4}, "net_bonds_gained_by_the_rest": {"Al–O": 1}, "its_ligands": "It had 2 of its 3 ligands, and took 1 from other atoms.", "atoms_tried": 6, "largest_move_of_the_rest_Å": 2.22}, {"leaves_as": "H₂O(g)", "its_unpaired_electrons_in_r²SCAN+rVV10": 0, "energy_eV": {"r²SCAN+rVV10": 0.73, "RPBE": 0.36, "rev-vdW-DF2": 0.69, "HSE06": 0.53}, "methods_on_the_sign": "they agree", "its_ligands": "It had 2 of its 2 ligands already.", "atoms_tried": 12, "largest_move_of_the_rest_Å": 1.07}]}, "the_modified_layer": {"about": "All in r²SCAN+rVV10, as means over each group. For the surface's own atoms, two numbers are the values before and after the modification. Bonds are judged by distance. A back bond joins two of the starting surface's atoms, other than H and terminal groups, and counts as broken once it's 25% longer or another atom has gone into it. ICOHP (more negative for a stronger covalent bond, and not a bond energy) and the bond order ICOBI come from our DFT code's own, still provisional projection, and compare only between bonds of the same elements. Bader's charges are left out where their basins are in doubt. Löwdin's depend on the projection, and show only trends.", "added_atoms": [{"atoms": "6 F, bonded to 2 Al", "height_over_those_Å": 1.0, "Bader_charge_e": -0.91, "Löwdin_charge_e": -0.48, "F–Al": {"length_Å": 1.845, "range_Å": [1.78, 1.93], "ICOHP_eV": -4.91, "ICOBI": 0.34}}, {"atoms": "6 H, bonded to 1 O", "height_over_those_Å": 0.22, "Bader_charge_e": 0.61, "Löwdin_charge_e": 0.41, "H–O": {"length_Å": 0.969, "ICOHP_eV": -9.24, "ICOBI": 0.78}}], "lowest_and_highest_added_atom_over_the_starting_top_Å": [-0.95, 2.11], "mean_distance_to_the_nearest_like_added_atom_Å": {"H": 2.6, "F": 3.44}, "the_surface's_atoms": [{"atoms": "10 Al, bonded to 1 F of the added atoms", "rise_Å": -0.01, "Bader_charge_e": [2.6, 2.6], "change_of_Löwdin_charge_e": 0.03, "back_bonds_an_atom": {"before": 6.0, "kept": 5.0, "broken": 1.0}, "kept_back_bonds": {"to": "O", "length_Å": [1.898, 1.888], "ICOHP_eV": [-4.79, -4.89], "ICOBI": [0.399, 0.408]}}, {"atoms": "1 Al, bonded to 2 F of the added atoms", "rise_Å": -0.03, "Bader_charge_e": [2.6, 2.61], "change_of_Löwdin_charge_e": 0.07, "back_bonds_an_atom": {"before": 6.0, "kept": 4.0, "broken": 2.0}, "kept_back_bonds": {"to": "O", "length_Å": [1.904, 1.884], "ICOHP_eV": [-4.53, -4.71], "ICOBI": [0.369, 0.386]}}, {"atoms": "6 lifted O, bonded to 1 H of the added atoms", "rise_Å": 2.53, "Bader_charge_e": [-1.47, -1.23], "change_of_Löwdin_charge_e": 0.05, "back_bonds_an_atom": {"before": 2.0, "kept": 0.0, "broken": 2.0}}], "broken_back_bonds_in_the_cell": 12, "held_by_hydrogen_bonds_alone": {"H₂O": 6}}, "levels_eV": {"about": "The edges are the highest filled and lowest empty levels on the mesh, from the vacuum over the top face. The whole slab's are often states of its untreated back, so the upper half's take only levels with a third or more of their weight above about the starting slab's middle, and can jump by 1 eV or more as a level crosses that share. They are a thin slab's, which may be surface states, and aren't the bulk's ionisation energy or electron affinity.", "edges": {"r²SCAN+rVV10": {"before": {"whole_slab": [-5.57, -0.57], "upper_half": [-5.71, -0.57]}, "after": {"whole_slab": [-6.89, -1.42], "upper_half": [-6.99, -1.0]}}, "HSE06": {"before": {"whole_slab": [-6.32, -0.63], "upper_half": [-6.5, -0.63]}, "after": {"whole_slab": [-7.7, -1.41], "upper_half": [-7.89, -1.05]}}}, "rise_of_the_vacuum_level_over_the_held_atoms'_potential": {"r²SCAN+rVV10": 1.31, "RPBE": 1.28, "rev-vdW-DF2": 1.27, "HSE06": 1.38}}, "other_structures": {"others_that_r²SCAN+rVV10_relaxed_to_within_0.01_to_0.2_eV_a_cell": 8, "some_with_other_sites_or_bonds (which needn't be the next lowest)": [{"r²SCAN+rVV10_energy_above_this_one_eV_a_cell": 3.05, "added_atoms": "6 F bonded to 1 H; 6 H bonded to 1 F. Broken bonds of the surface's own: 0."}]}, "structure": {"about": "Relaxed in r²SCAN+rVV10, in Cartesian Å, and without its 70 deepest atoms.", "cell": [[12.576, 0.0, 0.0], [-6.288, 10.891, 0.0], [0.0, 0.0, 27.0]], "added": ["H 0.66 9.01 11.58", "H -3.41 10.60 11.57", "H 6.21 9.74 11.41", "H -2.50 6.70 11.40", "H 0.71 1.29 11.29", "H -3.73 8.36 10.97", "F 2.24 9.25 8.57", "F 1.60 6.68 8.55", "F 7.67 3.05 8.55", "F 2.48 1.98 8.54", "F 6.77 7.74 8.54", "F -2.93 8.26 8.52"], "others": ["H -1.97 9.90 11.54", "H -1.10 7.31 11.37", "O -0.25 9.05 11.25", "O 1.11 0.42 11.24", "O -1.57 6.48 11.22", "O -2.83 9.97 11.11", "O 5.85 8.91 11.06", "O -4.22 7.52 11.05", "H 6.62 8.31 11.03", "H 1.25 0.26 10.28", "H -0.18 9.04 10.26", "H 8.45 7.10 10.18", "H -1.48 6.32 9.52", "H 5.43 9.51 9.50", "H 4.34 7.67 9.50", "H 7.17 0.18 9.50", "H 6.25 4.79 9.49", "H -2.50 10.72 9.48", "H 0.84 4.61 9.48", "H -1.90 3.29 9.48", "H 8.96 4.99 8.80", "H 9.90 0.27 8.77", "H -4.58 9.58 8.73", "H 3.89 5.25 8.72", "H 5.28 1.74 8.69", "O 8.70 5.92 8.64", "H 0.33 2.23 8.64", "O -4.76 10.52 8.63", "O 9.64 1.19 8.63", "O -0.39 1.58 8.61", "O 0.64 4.28 8.60", "O 3.15 4.64 8.60", "O 5.13 2.70 8.60", "O 4.21 7.37 8.60", "O -0.28 8.88 8.60", "O 5.18 9.78 8.59", "O -2.07 3.62 8.59", "O 6.07 5.07 8.59", "O 6.98 0.41 8.58", "O -2.20 10.87 8.57", "H -0.21 7.91 8.57", "O -1.29 6.29 8.55", "Al -0.89 4.72 7.74", "Al 3.60 3.12 7.74", "Al -0.01 0.03 7.73", "Al 8.12 1.54 7.72", "Al 7.17 6.20 7.71", "Al 2.71 7.78 7.69", "Al -1.79 9.36 7.69", "Al 10.79 2.10 7.43", "Al 6.27 3.60 7.39", "Al 5.37 8.32 7.38", "Al 1.81 5.17 7.38", "Al -2.70 6.75 7.38", "Al 2.71 0.51 7.38", "Al 0.88 9.85 7.37", "O -0.61 3.25 6.48", "O 5.80 6.70 6.48", "O 11.19 0.49 6.48", "O 6.71 2.02 6.47", "O 8.29 7.19 6.47", "O 7.46 4.77 6.47", "O 1.31 8.26 6.47", "O -2.29 5.16 6.47", "O 9.20 2.52 6.47", "O 1.12 0.96 6.47", "O 2.97 6.34 6.47", "O 2.21 3.58 6.47", "O 8.36 0.09 6.47", "O 0.23 5.64 6.47", "O 6.57 9.45 6.47", "O 3.80 8.74 6.46", "O 3.87 1.67 6.46", "O 4.71 4.07 6.46", "O -0.69 10.30 6.46", "O -1.53 7.90 6.45", "O -3.19 9.82 6.45", "Al 8.99 4.14 5.62", "Al 0.89 2.60 5.62", "Al 4.50 5.70 5.62", "Al 3.60 10.38 5.61", "Al 5.39 1.04 5.61", "Al -4.50 8.82 5.61", "Al 0.00 7.26 5.61"]}, "run_times": ["r²SCAN+rVV10 relaxation of the starting surface in our DFT code, with other functionals' single points (154 atoms): 401 s on 16 vCPUs (AMD EPYC).", "r²SCAN+rVV10 relaxations of a gas in our DFT code, with other functionals' single points, 3 runs (2 to 4 atoms): 85 to 1,851 s each on 8 vCPUs (AMD EPYC).", "relaxations with the treatment undone, on the learned potential PET-MAD-S (1.6): 28 s on 16 vCPUs (AMD EPYC).", "HSE06 single points in our DFT code, from r²SCAN+rVV10's states, 2 runs (154 to 166 atoms): 37 to 95 s each on one H100.", "basin hopping on the learned potentials PET-MAD-XS and PET-MAD-S (1.6), 2 runs (166 atoms): 6,953 to 9,190 s each on 16 vCPUs (AMD EPYC).", "random changes to structures, with no calculation, 2 runs: 8 to 10 s each on 4 vCPUs (AMD EPYC, Intel Xeon).", "relaxations with a learned potential, and not DFT, 3 runs (166 atoms): 2 to 59 s each on one shared H100.", "r²SCAN+rVV10 relaxations of a coverage's candidates in our DFT code, with other functionals' single points (166 atoms): 2,256 s on 16 vCPUs (AMD EPYC).", "r²SCAN+rVV10 relaxations of the surfaces that products leave behind, in our DFT code, with other functionals' single points (163 atoms): 4,096 s on 16 vCPUs (Intel Xeon)."]}